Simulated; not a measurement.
{"step": "Al(Me-amd)(CH3)2* → Al(Me-amd)(CH3)* + CH3*", "abbreviations": {"Me-amd": "N,N'-dimethylacetamidinate, C4H9N2"}, "face": "Ru(0001)", "about": "Part of a network of reactions for the thermal atomic layer deposition of Ru on itself. The slab was cut from the crystal at rev-vdW-DF2's lattice (a = 2.711, c = 4.276 Å), and is 6.4 Å thick, with its lowest 50% of atoms held. In rev-vdW-DF2's tests of this slab with Cl, CO and an adatom, a finer k-mesh than the energies' moved an energy of adsorption by up to 0.01 eV (0.5%), a wider cell (where the site was the same) by 0.01 eV (0.6%), and more held layers by 0.07 eV (3.3%), where the percentages are of those energies' mean size.", "method": "Plane-wave PAW DFT in our DFT code. rev-vdW-DF2 made the structures and vibrations, from starts that learned potentials proposed, and r²SCAN+rVV10, optB88-vdW and RPBE are single points on those structures. optB88-vdW is close kin to rev-vdW-DF2, so their agreement shows little, and RPBE has no dispersion, so it binds large fragments too weakly. A star marks what is adsorbed. Each fragment is alone in its cell on a clean face, where a film that grows is crowded and rough. Energies are electronic, with no zero-point energy unless they say so. The slab is Ru64, with its lowest 32 atoms held, in a cell of 1.02 nm² by 25 Å, with a dipole correction. Its k-mesh is 2×2 shifted for structures and 3×3 shifted for energies, which are extrapolated from a Gaussian smearing of 0.2 eV. Each energy had a search for lower electronic states. rev-vdW-DF2's also tested for a magnet, and the other methods have spin only where it found one. Wavenumbers are with the slab held still, so by the reduced mass the stretch of a bond to one of its atoms is too low, by up to about half where that atom is much the lighter. Reactants and products are each at their lowest found, and apart, from runs that aren't among those timed here. Free molecules and solids were relaxed in rev-vdW-DF2 too, in cells and meshes of their own, and each method has one cutoff for them and the slab. Atoms count as bonded within 1.22 times the sum of their covalent radii plus 0.1 Å, and hollows of different stacking aren't told apart.", "search": "The learned potential PET-MAD began 18 scans and 40 guesses with the bonds half made, and refined the lowest, which it also tried at 24 other places. Another learned potential climbed from 32 copies of the lowest tops. DFT tried 3 of the lowest paths, and a lower one may exist. Moves between sites and conformers are taken to be faster than the step. One calculator jumped between all these structures, which is the likely cause of any warning on its trajectory's energy.", "known_errors": ["Against 15 barriers of small molecules on Ru, Rh, Ir and NiAl, derived from measurements (three are those of functionals that match molecular beams, one of them RPBE), the mean absolute error was 0.41 eV (46% of the mean size) in rev-vdW-DF2, 0.50 (55%) in r²SCAN+rVV10, 0.35 (39%) in optB88-vdW and 0.16 (18%) in RPBE. On average rev-vdW-DF2 put the 7 from the gas 0.56 eV (77%) too low, the 5 splittings on the surface 0.29 eV (31%) too low and the 3 recombinations 0.28 eV (22%) too high. In rev-vdW-DF2, 29 differences between them of over 0.2 eV (0.87 on average) were 58% off, and 86% had the right sign. So rev-vdW-DF2 missed our pass mark (0.2 eV and 25%, with differences under 50% off and 85% right in sign). RPBE met it. Trends between faces are barely tested. No measured case had a halogen, a precursor or a large ligand, or was on Mo or a silicide.", "In all 26 whole reactions that were checked against tabulated enthalpies (of metal halides, carbonyls and RuO₄), all four methods put the way from the gaseous precursor to the film too far uphill, by a mean 1.6 to 1.9 eV a molecule (47% to 57% of the mean size). Their spread doesn't show this error, and how it's shared among the steps is unknown.", "A random 162 steps were searched again on PET-MAD alone, about three times as hard and from another seed. In rev-vdW-DF2 its top was over 0.1 eV lower (about 14% of a typical barrier) in 24, and that much higher in 11. Only 10 of the lower ones were converged saddles that lead to the products, and those were at most 0.5 eV lower.", "As a test of the program alone, VASP made r²SCAN+rVV10 single points on the same structures for 1099 steps of smaller fragments without spin. Its barriers differed from our DFT code's by a mean 0.004 eV (0.6% of their mean size), and by at most 0.03."], "outcome": "The top is a saddle that was converged on DFT's forces, with a negative curvature along its mode. DFT relaxations from its two sides gave the structures before and after it. Those could stop at 0.05 eV/Å, so either may be a shelf and no true minimum. The Al–C distance is already 2.81 Å in the minimum before this saddle, as such a bond is stretched in the reactant too.", "top_above_the_reactants_eV": {"rev-vdW-DF2": 0.1, "r²SCAN+rVV10": 0.15, "optB88-vdW": 0.05, "RPBE": 0.09, "range": "0.10 eV, of values near zero (0.10 eV without RPBE)"}, "top_above_the_free_molecule_eV": {"rev-vdW-DF2": -2.6, "r²SCAN+rVV10": -3.02, "optB88-vdW": -2.43, "RPBE": 0.08, "range": "3.10 eV, 153% of their mean size (0.59 eV without RPBE)", "signs": "differ, but only by RPBE's"}, "reaction_energy_eV": {"rev-vdW-DF2": -0.53, "r²SCAN+rVV10": -0.49, "optB88-vdW": -0.54, "RPBE": -0.61, "range": "0.12 eV, 22% of their mean size (0.05 eV without RPBE)", "signs": "agree"}, "rates": {"about": "By transition-state theory, at kT/h over the highest in free energy of the top and the two sides, with no tunnelling, diffusion or count of equivalent paths. Where two fragments meet, a constant is per site, and is to be multiplied by both coverages. The adsorbate's atoms vibrate harmonically on a rigid slab, with imaginary modes and those under 50 cm⁻¹ raised to that, which understates the entropy of what is loosely bound.", "°C": [200, 300, 400], "forward": {"rev-vdW-DF2_zero_point_change_to_the_top_eV": -0.05, "rev-vdW-DF2_prefactor_over_the_top_at_300_°C_per_s": "3.5e+12", "log10_rate_constant_per_s": {"rev-vdW-DF2": [12.0, 12.1, 12.2], "r²SCAN+rVV10": [11.4, 11.6, 11.8], "optB88-vdW": [12.4, 12.5, 12.5], "RPBE": [12.1, 12.2, 12.3], "range": [1.0, 0.9, 0.7], "range_without_RPBE": [1.0, 0.9, 0.7]}}, "backward": {"rev-vdW-DF2_zero_point_change_to_the_top_eV": 0.0, "rev-vdW-DF2_prefactor_over_the_top_at_300_°C_per_s": "2.8e+12", "log10_rate_constant_per_s": {"rev-vdW-DF2": [5.8, 7.0, 7.8], "r²SCAN+rVV10": [5.6, 6.8, 7.7], "optB88-vdW": [6.1, 7.2, 8.0], "RPBE": [5.1, 6.4, 7.3], "range": [1.0, 0.8, 0.7], "range_without_RPBE": [0.5, 0.4, 0.3]}}, "from_the_gas": {"about": "Of an ideal gas that is trapped at every collision, and then either leaves or takes this step, on 15 sites a nm².", "collisions_per_site_and_s_at_10_Pa": [6800.0, 6200.0, 5700.0], "log10_chance_per_collision": {"rev-vdW-DF2": [0.0, 0.0, 0.0], "r²SCAN+rVV10": [0.0, 0.0, 0.0], "optB88-vdW": [0.0, 0.0, 0.0], "RPBE": [-9.5, -9.4, -9.3], "range": [9.5, 9.4, 9.3], "range_without_RPBE": [0.0, 0.0, 0.0]}}}, "in_rev-vdW-DF2": {"apart": {"Al(Me-amd)(CH3)2*": "Al to 3 Ru; C to 2 Ru; H to 1 Ru; N to 1 Ru; C to 1 Ru; N to 2 Ru", "Al(Me-amd)(CH3)*": "Al to 3 Ru; N to 1 Ru (×2); C to 1 Ru", "CH3*": "C to 3 Ru"}, "along_the_path": {"before": {"eV_against_the_top_on_the_structures_mesh": -0.11, "parting_Al1–C6_Å": 2.81, "bonded": "Al to 3 Ru; C to 3 Ru; H to 1 Ru (×2); N to 1 Ru (×2); C to 1 Ru"}, "top": {"eV_against_the_top_on_the_structures_mesh": 0.0, "parting_Al1–C6_Å": 3.22, "bonded": "Al to 3 Ru; C to 2 Ru; N to 1 Ru (×2); C to 1 Ru"}, "after": {"eV_against_the_top_on_the_structures_mesh": -0.43, "parting_Al1–C6_Å": 3.97, "bonded": "Al to 3 Ru; C to 3 Ru; N to 1 Ru (×2); C to 1 Ru"}}, "at_the_top": {"bonds_to_the_slab_Å": {"Al1–Ru(s)": [2.64, 2.67, 2.97], "C6–Ru(s)": [2.19, 2.33], "N14–Ru(s)": [2.13], "C15–Ru(s)": [2.18], "N20–Ru(s)": [2.17]}, "own_bonds_Å": {"Al1–C2": 1.98, "Al1–N14": 1.97, "C10–N14": 1.46, "Al1–C15": 2.52, "N14–C15": 1.49, "C15–C16": 1.52, "Al1–N20": 1.92, "C15–N20": 1.48, "N20–C21": 1.45}, "bader_charge_e": -0.15, "bader_charges_e": {"Al1": 2.17, "C2": -0.7, "C6": -0.38, "C10": 0.33, "N14": -1.21, "C15": 0.42, "C16": 0.02, "N20": -1.23, "C21": 0.34}, "work_function_eV": {"clean": 5.3, "with_it": 4.08}, "d_band_centre_of_the_bonded_atoms_when_clean_eV": -1.46, "largest_move_of_a_slab_atom_Å": 0.11, "wavenumbers_cm-1": "137i 65 91 102 106 109 129 158 187 196 203 218 270 271 277 305 318 334 343 354 388 400 430 442 524 533 547 601 632 642 664 715 789 1005 1021 1060 1077 1087 1116 1131 1146 1153 1168 1178 1248 1340 1354 1369 1387 1393 1399 1407 1412 1415 1427 1433 1442 2624 2672 2794 2859 2877 2916 2920 2928 2969 2989 2991 2994 3002 3011 3034", "structure_Å": "Al1 0.00 0.00 2.26; C2 -0.93 0.23 3.99; H3 -0.73 -0.64 4.63; H4 -0.58 1.13 4.53; H5 -2.02 0.31 3.87; C6 -1.15 2.98 1.81; H7 -0.14 3.42 2.08; H8 -1.88 3.71 2.22; H9 -1.27 2.06 2.40; C10 2.66 1.43 2.96; H11 3.72 1.49 2.65; H12 2.62 1.15 4.03; H13 2.24 2.44 2.85; N14 1.90 0.50 2.13; C15 2.34 -0.92 2.08; C16 3.32 -1.33 3.17; H17 4.25 -0.76 3.08; H18 3.58 -2.39 3.05; H19 2.89 -1.18 4.18; N20 1.03 -1.61 2.11; C21 0.95 -2.90 2.76; H22 -0.09 -3.26 2.72; H23 1.26 -2.84 3.82; H24 1.60 -3.67 2.27; Ru(s) 1.73 0.97 0.06; Ru(s) 0.37 -1.46 0.05; Ru(s) -1.05 0.98 0.04; Ru(s) 0.31 3.37 0.03; Ru(s) -2.35 3.32 0.01; Ru(s) 3.05 -1.35 0.07"}}, "notes": ["No barrier was sought between the gas and its adsorbed state."], "doubts": ["Some of these results are doubtful; see the notes after them."], "notes_on_the_results": {"doubts": ["Al(Me-amd)(CH3)2* is 0.16 eV higher in rev-vdW-DF2 in the lowest pose found with no bond past the usual limit."]}, "run_times": ["a search for a fragment's poses with the learned potential PET-MAD (88 atoms): 625 s on 16 vCPUs (AMD EPYC).", "a search for a step's saddles with the learned potential PET-MAD (88 atoms): 838 s on 16 vCPUs (AMD EPYC).", "rev-vdW-DF2 search for a saddle and its ends in our DFT code, with the learned potential PET-MAD choosing the steps, 5 runs (88 atoms): 211 to 1,974 s each on 16 vCPUs (AMD EPYC, Intel Xeon).", "rev-vdW-DF2 relaxation of a slab in our DFT code (64 atoms): 29 s on 16 vCPUs (AMD EPYC).", "rev-vdW-DF2 single point on a slab in our DFT code, with a search for lower electronic states, 3 runs (64 to 88 atoms): 18 to 683 s each on 16 vCPUs (AMD EPYC, Intel Xeon).", "r²SCAN+rVV10 single point on a slab in our DFT code, with a search for lower electronic states, 2 runs (64 to 88 atoms): 115 to 226 s each on 16 vCPUs (AMD EPYC, Intel Xeon).", "optB88-vdW single point on a slab in our DFT code, with a search for lower electronic states, 2 runs (64 to 88 atoms): 35 to 94 s each on 16 vCPUs (AMD EPYC, Intel Xeon).", "RPBE single point on a slab in our DFT code, with a search for lower electronic states, 2 runs (64 to 88 atoms): 31 to 43 s each on 16 vCPUs (AMD EPYC).", "searches for saddles and their ends with a learned potential, and not DFT (88 atoms): 23 s on one shared H100.", "rev-vdW-DF2 force constants of an adsorbate by finite differences in our DFT code, 4 runs (88 atoms): 678 to 1,528 s each on 16 vCPUs (AMD EPYC, Intel Xeon)."]}